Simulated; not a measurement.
{"material": "amorphous Si₉₄B₆ oxynitride with 76% N", "family": "silicate glasses and oxynitrides", "design": {"base": "Si", "second": "B", "second_percent": 6, "third": null, "third_percent": 0, "fourth": null, "fourth_percent": 0, "nitrogen": 76}, "nominal_atomic_percent": {"B": 2.47, "N": 44.69, "O": 14.11, "Si": 38.72}, "method": "One cell of this glass, which learned potentials quenched from the melt and DFT then relaxed. One cell's values scatter about the glass's. Springs kept the hot anions from pairing. So fast a quench leaves more disorder than a real glass has, and the composition may really crystallise or unmix. VASP then calculated the cells in r²SCAN+rVV10 at one k-point, without spin. A cell counts as relaxed if no force is over 0.15 eV/Å. A learned potential proposes how the ions follow a strain or a field, and directions in which it slides are pinned. That can leave one cell's modulus a fifth too high. The moduli are Voigt's averages, an upper bound. Neighbours are counted within 1.32 times the cation's usual distance to its three nearest anions, and their means are over the cations. The mean bond length averages each kind of bond's median. The formation energy is from the elements' crystals and molecules, whose runs had their own cutoff and k-meshes, with no correction. The electrons' responses are plain r²SCAN's. The spectrum is of independent electrons on a finer mesh, with the empty bands raised by HSE06's shift. Tauc's line is fitted where α is 30,000 to 200,000 per cm, and no gap is given where it ends well below the cells' lowest transitions. The index is at 633 nm, from ε∞ in a finite field, with that spectrum's dispersion.", "check_against_measurements": {"summary": "Against measurements on dense films and bulk glasses of oxides and oxynitrides, this method's mean error, and its root-mean-square error in a change, were: density 1% low and 5% (45 cases); Young's modulus 18% low and 21% (29 cases); index 1% high and 3% (34 cases); dielectric constant κ 3% low and 37% (76 cases); Tauc gap 13% low and 23% (31 cases, and 1 with no value). Over amorphous materials of all sorts, they were 1% high and 2% for 50 bond lengths, and 1% high and 13% for 53 coordination numbers. No formation energy or thermal conductivity was compared.", "properties": {"density": {"bar": "met", "least_change_taken_as_resolved": "12%"}, "Young's modulus": {"bar": "missed, with an error in a change of 21% (23% among films), against a bar of 11% and 64% for predicting no change", "least_change_taken_as_resolved": "26%"}, "refractive index": {"bar": "missed, with an error in a change of 4.1% among films, against a bar of 3.5% and 19% for predicting no change", "least_change_taken_as_resolved": "7%"}, "dielectric constant κ": {"bar": "missed, with an error in a change of 37% (45% among films), against a bar of 15% and 90% for predicting no change", "least_change_taken_as_resolved": "45%"}, "Tauc gap": {"bar": "missed, with an error in a change of 23%, against a bar of 9% and 39% for predicting no change", "least_change_taken_as_resolved": "26%"}, "mean bond length": {"bar": "missed, with an error in a change of 2.7% among films, against a bar of 2% and 22% for predicting no change", "least_change_taken_as_resolved": "4%"}, "mean coordination number": {"bar": "missed, with an error in a change of 13% (15% among films), against a bar of 10% and 69% for predicting no change", "least_change_taken_as_resolved": "17%"}}}, "caution": "Some of these results are doubtful; see the notes after them.", "atoms_in_the_cell": {"B": 3, "N": 45, "O": 15, "Si": 39}, "density_g_per_cm3": 2.865, "youngs_modulus_gpa": 214.735, "mean_coordination": 4.024, "mean_bond_length_angstrom": 1.706, "formation_energy_ev_per_atom": -1.443, "static_dielectric_constant": 8.044, "refractive_index": 1.904, "tauc_gap_ev": 5.117, "bulk_modulus_gpa": 136.723, "shear_modulus_gpa": 86.71, "electronic_dielectric_constant": 3.538, "hse06_gap_between_levels_at_gamma_ev": 4.144, "failures": [], "structure_from_the_learned_potential": {"cubic_cell_side_angstrom": 10.477, "positions_angstrom": {"B": [[4.551, 0.959, 8.736], [3.417, 9.366, 7.661], [0.463, 3.906, 9.941]], "N": [[10.223, 6.061, 5.8], [5.318, 6.086, 7.374], [4.36, 6.335, 2.31], [1.276, 2.355, 3.072], [9.41, 9.083, 9.602], [3.64, 1.802, 5.034], [10.449, 10.261, 3.418], [8.315, 4.133, 4.492], [2.557, 10.369, 3.834], [9.147, 8.705, 6.518], [1.721, 7.265, 2.775], [7.002, 5.152, 2.32], [1.32, 4.033, 0.686], [1.512, 9.224, 0.207], [7.79, 6.907, 0.221], [1.094, 0.854, 5.664], [5.626, 5.104, 4.563], [1.955, 5.979, 7.071], [6.359, 4.372, 9.996], [1.177, 8.363, 5.508], [3.707, 10.222, 8.862], [9.507, 7.688, 3.786], [6.324, 0.348, 1.874], [10.456, 0.966, 0.716], [7.381, 0.445, 6.845], [7.392, 2.73, 8.214], [3.589, 4.63, 9.139], [3.547, 6.709, 5.064], [7.821, 1.521, 0.113], [8.601, 9.306, 1.564], [9.805, 3.133, 9.658], [6.368, 9.489, 10.293], [6.521, 8.372, 5.881], [2.135, 2.659, 7.443], [10.345, 7.162, 1.151], [7.752, 9.917, 4.149], [5.301, 1.531, 9.854], [3.605, 9.48, 6.27], [2.535, 6.611, 0.263], [1.01, 4.774, 8.919], [3.797, 4.147, 6.468], [6.765, 2.549, 3.348], [5.361, 10.323, 4.242], [4.827, 1.601, 7.487], [5.238, 6.796, 9.985]], "O": [[3.637, 0.47, 0.921], [8.517, 3.977, 1.098], [3.949, 8.621, 0.841], [7.664, 5.967, 6.338], [9.946, 6.868, 8.34], [9.845, 1.946, 7.235], [6.316, 7.635, 3.288], [6.24, 2.874, 5.925], [9.426, 4.401, 7.263], [2.521, 4.717, 3.241], [0.013, 5.025, 2.893], [9.277, 2.28, 2.345], [7.345, 7.774, 8.31], [0.823, 0.362, 8.554], [2.807, 8.143, 7.914]], "Si": [[6.558, 7.858, 9.906], [9.095, 8.216, 8.152], [10.105, 7.681, 5.432], [6.612, 3.69, 4.648], [1.294, 4.003, 2.451], [6.526, 0.845, 3.454], [0.286, 10.224, 9.967], [9.067, 8.015, 0.518], [2.548, 7.565, 6.33], [2.113, 1.54, 4.352], [8.876, 5.083, 5.766], [3.86, 0.031, 4.979], [4.108, 7.018, 0.766], [2.259, 5.1, 10.112], [4.54, 5.486, 5.851], [7.534, 10.377, 0.745], [7.366, 5.224, 0.661], [5.843, 6.057, 3.135], [5.136, 5.35, 9.016], [5.228, 0.34, 0.619], [0.146, 1.189, 2.431], [1.486, 7.698, 1.055], [0.34, 5.738, 7.513], [9.078, 9.274, 3.197], [0.073, 6.676, 2.801], [6.503, 1.77, 7.083], [9.052, 3.001, 8.117], [2.566, 4.433, 7.665], [6.249, 8.862, 4.3], [1.191, 9.884, 4.719], [3.105, 9.74, 10.434], [6.633, 7.048, 6.902], [7.769, 9.639, 6.015], [3.666, 2.479, 6.58], [9.251, 2.262, 0.551], [6.656, 2.584, 9.738], [8.066, 3.69, 2.768], [0.912, 1.45, 7.258], [3.009, 6.305, 3.431]]}}, "structure_relaxed_by_dft": {"cubic_cell_side_angstrom": 10.501, "positions_angstrom": {"B": [[4.553, 0.968, 8.754], [3.478, 9.415, 7.614], [0.465, 3.903, 9.983]], "N": [[10.222, 6.086, 5.826], [5.326, 6.097, 7.392], [4.37, 6.343, 2.314], [1.255, 2.378, 3.091], [9.435, 9.101, 9.626], [3.65, 1.887, 5.006], [10.474, 10.281, 3.439], [8.327, 4.163, 4.501], [2.569, 10.436, 3.836], [9.17, 8.727, 6.537], [1.73, 7.267, 2.772], [7.023, 5.178, 2.324], [1.321, 4.052, 0.702], [1.517, 9.235, 0.19], [7.805, 6.913, 0.211], [1.106, 0.854, 5.682], [5.631, 5.106, 4.571], [1.894, 5.942, 7.085], [6.364, 4.374, 10.02], [1.192, 8.368, 5.521], [3.721, 10.235, 8.876], [9.531, 7.707, 3.794], [6.347, 0.355, 1.862], [10.481, 0.963, 0.727], [7.404, 0.452, 6.867], [7.424, 2.739, 8.246], [3.589, 4.649, 9.169], [3.529, 6.69, 5.084], [7.851, 1.51, 0.105], [8.617, 9.317, 1.571], [9.829, 3.138, 9.692], [6.383, 9.496, 10.325], [6.544, 8.398, 5.899], [2.14, 2.655, 7.445], [10.37, 7.181, 1.154], [7.772, 9.925, 4.163], [5.329, 1.514, 9.87], [3.7, 9.714, 6.295], [2.539, 6.627, 0.255], [1.012, 4.773, 8.952], [3.8, 4.167, 6.514], [6.797, 2.555, 3.366], [5.384, 10.365, 4.224], [4.844, 1.641, 7.52], [5.247, 6.805, 10.005]], "O": [[3.648, 0.455, 0.915], [8.518, 3.972, 1.103], [3.943, 8.628, 0.847], [7.665, 5.972, 6.377], [9.935, 6.866, 8.371], [9.88, 1.974, 7.244], [6.313, 7.651, 3.323], [6.286, 2.9, 5.961], [9.455, 4.42, 7.291], [2.525, 4.726, 3.255], [0.012, 5.046, 2.907], [9.299, 2.291, 2.348], [7.363, 7.789, 8.327], [0.811, 0.372, 8.577], [2.921, 8.131, 7.796]], "Si": [[6.566, 7.868, 9.925], [9.114, 8.236, 8.175], [10.122, 7.704, 5.443], [6.625, 3.694, 4.665], [1.291, 4.017, 2.467], [6.543, 0.851, 3.438], [0.288, 10.247, 9.993], [9.083, 8.027, 0.52], [2.474, 7.434, 6.335], [2.112, 1.575, 4.369], [8.88, 5.111, 5.776], [3.896, 0.113, 4.958], [4.116, 7.026, 0.762], [2.26, 5.109, 10.142], [4.557, 5.484, 5.874], [7.56, 10.393, 0.741], [7.371, 5.233, 0.66], [5.854, 6.07, 3.146], [5.145, 5.354, 9.037], [5.244, 0.325, 0.61], [0.149, 1.185, 2.447], [1.492, 7.715, 1.056], [0.279, 5.708, 7.549], [9.104, 9.293, 3.206], [0.075, 6.701, 2.805], [6.523, 1.781, 7.116], [9.08, 3.003, 8.152], [2.552, 4.417, 7.701], [6.255, 8.898, 4.321], [1.228, 9.904, 4.734], [3.113, 9.751, 10.442], [6.635, 7.071, 6.919], [7.794, 9.671, 6.031], [3.685, 2.494, 6.585], [9.27, 2.263, 0.557], [6.674, 2.578, 9.767], [8.091, 3.701, 2.778], [0.917, 1.445, 7.27], [3.017, 6.311, 3.429]]}}, "notes_on_the_results": {"known_limit": "Over the 6 cells of amorphous Si₉₄B₆ oxynitride with 76% N, 3 of the 15 B atoms have only two neighbours. The learned potential's fast quench often leaves such atoms, so boron's coordination here, and the properties that depend on it, needn't be a real glass's."}, "run_times": ["melt and quench on the learned potential PET-MAD-S 1.6 (with VASP's single points, to correct its pressure), 6 runs (97 to 102 atoms): 3,613 to 8,077 s each on 4 vCPUs (AMD EPYC, Intel Xeon).", "r²SCAN+rVV10 relaxation in VASP, 6 runs (97 to 102 atoms): 187 to 370 s each on 16 vCPUs (AMD EPYC).", "r²SCAN response to a field in VASP, 4 runs (97 to 102 atoms): 851 to 1,135 s each on 16 vCPUs (AMD EPYC).", "r²SCAN+rVV10 force constants in VASP, 4 runs (97 to 102 atoms): 332 to 491 s each on 16 vCPUs (AMD EPYC, Intel Xeon).", "r²SCAN+rVV10 elastic constants in VASP, 6 runs (97 to 102 atoms): 403 to 699 s each on 16 vCPUs (AMD EPYC, Intel Xeon).", "HSE06 levels in VASP, 4 runs (97 to 102 atoms): 95 to 148 s each on 16 vCPUs (AMD EPYC).", "r²SCAN optical spectrum in VASP, 4 runs (97 to 102 atoms): 318 to 503 s each on 16 vCPUs (AMD EPYC)."]}